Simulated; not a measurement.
{"formula": "BaTaO2N", "space_group": "P4mm", "property": "refractive index and optical absorption", "method": {"name": "r²SCAN by independent particles, moved to HSE06's gap, without excitons, local fields, phonons or spin–orbit coupling", "program": "dft", "known_error": "In our tests on 54 crystals with direct gaps over 1.2 eV, it missed the refractive index measured below the gap by 3% on average, while Abbe numbers were about a quarter too high, and absorption near the edge was often only half the measured."}, "notes": ["The onsets share the error of HSE06's gap. In our tests on 25 oxides of early transition metals to which it gave 2 to 4 eV, HSE06 missed the measured gap, mostly an edge of absorption, by 0.4 eV on average, and was usually too wide.", "The remaining notes are on the crystal's structure and ground state.", "The gap in r²SCAN is typically 20 to 30% too narrow, by our tests."], "structure": {"cell": {"a": 4.056, "c": 4.333}, "sites": [["Ba", "1a", 0, 0, 0], ["Ta", "1b", 0.5, 0.5, 0.4823], ["O", "2c", 0.5, 0, 0.5399], ["N", "1b", 0.5, 0.5, 0.057]], "relaxed_in": "r²SCAN", "starting_structure": "a calculated one from the Open Quantum Materials Database"}, "values": {"refractive_index_at_long_wavelengths": 2.27, "electronic_permittivity": 5.17, "refractive_index_at_589_nm": 2.35, "refractive_index_at_589_nm_by_polarisation": {"across c": 2.25, "along c": 2.53}, "birefringence_at_long_wavelengths": 0.243, "birefringence_at_589_nm": 0.274, "abbe_number": 23, "onset_of_direct_absorption_at_1_per_μm_eV": 3.74, "onset_above_band_gap_eV": 1.14, "onset_of_direct_absorption_at_10_per_μm_eV": 4.76, "direct_absorption_at_589_nm_per_μm": 0, "efficiency_of_an_ideal_solar_cell_0.5_μm_thick_by_direct_absorption_percent": 0.7}, "ground_state": {"method": "r²SCAN", "program": "dft", "energy_above_hull_meV_per_atom": 48, "magnetic_order": "none"}, "notes_on_the_results": {"notes": ["Every transition is moved up by 0.89 eV, which makes the least direct gap 2.77 eV, as in HSE06. The band gap in HSE06 is 2.60 eV, and without phonons nothing is absorbed between the two.", "The transition across r²SCAN's least direct gap, at Γ, is forbidden or nearly so: its Kane energy 2|p|²/m is under 0.01 eV. The first transition at that point whose mean Kane energy is 1 eV or more lies 1.99 eV higher.", "Direct absorption that is under 1 per μm, but can still matter in a thick piece, begins at the least direct gap of 2.77 eV.", "Some polarisation reaches 1 per μm at 3.65 eV, and at 3.91 eV all of them do, a spread of 0.26 eV. By axis, it is first reached at 3.65 eV across c and 3.91 eV along c.", "Up to 10 eV, the mean ε₂, smoothed by 0.1 eV, has peaks of 6.5 at 6.3 eV and 6.9 at 7.5 eV.", "Sunlight (AM1.5G) offers 5.0 mA/cm² above the band gap of 2.60 eV, of which a film 500 nm thick on a mirror, with no reflection at its front, absorbs 0.3 by direct transitions. With only the radiative loss of a perfect absorber with that gap, a film's efficiency would be 0.7%.", "The remaining notes are on the crystal's structure and ground state.", "The crystal lies 48 meV per atom above another structure of this formula, one from our own calculations in space group P3_121."]}, "run_times": {"this_property": ["HSE06 single point with band energies (5 atoms, 128 k-points, bands at 1 k-point): 10 s on 16 vCPUs (AMD EPYC).", "r²SCAN single point with independent-particle optics (5 atoms, 250 k-points, 46 bands, k·p interpolation between the k-points): 20 s on 4 vCPUs (AMD EPYC).", "r²SCAN single point with independent-particle optics (5 atoms, 250 k-points, 1 k-point for the optics, 18 empty bands): 6 s on 4 vCPUs (AMD EPYC).", "Together these used 4.4 vCPU-minutes."]}}